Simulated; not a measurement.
{"material": "amorphous Ge₁₉Se₄₇S₂₂Te₁₂", "family": "selector and phase-change alloys", "design": {"base": "Se", "second": "Te", "second_percent": 12, "third": "Ge", "third_percent": 19, "fourth": "S", "fourth_percent": 22}, "nominal_atomic_percent": {"Ge": 19.0, "S": 22.0, "Se": 47.0, "Te": 12.0}, "method": "A learned potential (a NEP) cooled 6 melts of about 100 atoms (starting temperature 1200 K) at 0.7 K/ps, under 0.3 GPa, and another, PET-MAD, annealed them. r²SCAN+rVV10 then relaxed each glass's atoms and volume at 0 K. The melts were cooled under a load, which was chosen to bring six trial glasses near their measured densities. So fast a quench leaves more disorder than a real glass has, and the composition may really crystallise or unmix. VASP then calculated the cells in r²SCAN+rVV10 at one k-point, without spin. A learned potential proposes how the ions follow a strain or a field, and directions in which it slides are pinned. That can leave one cell's modulus a fifth too high. The moduli are Voigt's averages, an upper bound. Neighbours are counted within 0.4 Å of the sum of their covalent radii but not across four-membered rings, and their means are over the atoms. The mean bond length averages each kind of bond's median. The formation energy is from the elements' crystals and molecules, with no correction. The electrons' responses are plain r²SCAN's. The spectrum is of independent electrons on a finer mesh, with the empty bands raised by HSE06's shift. Tauc's line is fitted where α is 100,000 to 400,000 per cm. The index is at 1550 nm, from that spectrum alone. The index leaves out the defects' absorption, below the Tauc gap or under 0.25 eV in r²SCAN. A nearly gapless cell's index can be a fifth from the others'.", "check_against_measurements": {"summary": "Against measurements on chalcogenide films and glasses, this method's mean error, and its root-mean-square error in a change, were: density 3% low and 4% (32 cases, and 1 with no value); Young's modulus 14% low and 20% (32 cases); index 7% high and 11% (18 cases); dielectric constant κ 4% high and 24% (8 cases, and 2 with no value); Tauc gap 22% low and 29% (27 cases). Over amorphous materials of all sorts, they were 1% high and 2% for 50 bond lengths, and 1% high and 13% for 53 coordination numbers. Between like materials the Tauc gap did no better than predicting no change. There were too few cases to judge dielectric constant κ. No formation energy or thermal conductivity was compared.", "properties": {"density": {"bar": "met", "least_change_taken_as_resolved": "10%"}, "Young's modulus": {"bar": "missed, with an error in a change of 20%, against a bar of 13% and 44% for predicting no change", "least_change_taken_as_resolved": "22%"}, "refractive index": {"bar": "missed, with an error in a change of 11%, against a bar of 3.5% and 22% for predicting no change", "least_change_taken_as_resolved": "13%"}, "mean bond length": {"bar": "missed, with an error in a change of 2.7% among films, against a bar of 2% and 22% for predicting no change", "least_change_taken_as_resolved": "4%"}, "mean coordination number": {"bar": "missed, with an error in a change of 13% (15% among films), against a bar of 10% and 69% for predicting no change", "least_change_taken_as_resolved": "17%"}}, "failed": {"Tauc gap, between like materials": "an error in a change of 29%, against a bar of 9% and 24% for predicting no change"}}, "remarks": ["Tauc's line is fitted to the cells' mean r²SCAN spectrum of independent electrons, raised by that much, where α is 100,000 to 400,000 cm⁻¹."], "density_g_per_cm3": {"mean": 3.986, "standard_error": 0.02, "cells": 6}, "youngs_modulus_gpa": {"mean": 13.409, "standard_error": 0.288, "cells": 6}, "refractive_index": {"mean": 2.513, "standard_error": 0.037, "cells": 4}, "static_dielectric_constant": {"mean": 8.076, "standard_error": 0.286, "cells": 4}, "tauc_gap_ev": {"mean": 1.547, "standard_error": 0.07, "cells": 4}, "mean_coordination": {"mean": 2.387, "standard_error": 0.004, "cells": 6}, "mean_bond_length_angstrom": {"mean": 2.363, "standard_error": 0.002, "cells": 6}, "formation_energy_ev_per_atom": {"mean": -0.1, "standard_error": 0.003, "cells": 6}, "neighbours": {"Ge": {"S": {"number": 1.675, "median_distance_angstrom": 2.245}, "Se": {"number": 2.289, "median_distance_angstrom": 2.378}, "Te": {"number": 0.035, "median_distance_angstrom": 2.608}}, "S": {"Ge": {"number": 1.447, "median_distance_angstrom": 2.245}, "S": {"number": 0.03, "median_distance_angstrom": 2.054}, "Se": {"number": 0.432, "median_distance_angstrom": 2.214}, "Te": {"number": 0.091, "median_distance_angstrom": 2.429}}, "Se": {"Ge": {"number": 0.926, "median_distance_angstrom": 2.378}, "S": {"number": 0.202, "median_distance_angstrom": 2.214}, "Se": {"number": 0.496, "median_distance_angstrom": 2.362}, "Te": {"number": 0.369, "median_distance_angstrom": 2.552}}, "Te": {"Ge": {"number": 0.056, "median_distance_angstrom": 2.608}, "S": {"number": 0.167, "median_distance_angstrom": 2.429}, "Se": {"number": 1.444, "median_distance_angstrom": 2.552}, "Te": {"number": 0.417, "median_distance_angstrom": 2.762}}}, "spectrum": {"note": "Near and below the gap it includes the defect states that so fast a quench leaves.", "photon_energy_ev": [0.5, 1.0, 1.5, 2.0, 2.5, 3.0, 3.5, 4.0, 4.5], "epsilon_2": [0.0, 0.0, 0.002, 1.208, 2.946, 4.641, 5.932, 6.306, 5.935]}, "notes_on_the_results": {"remarks": ["HSE06's highest filled and lowest empty levels at Γ, which may be a defect's, lie 1.86, 1.94, 1.77, 1.61 eV apart in the cells. It puts the six levels on each side of the gap 0.59 eV further apart, on average, than r²SCAN does.", "The cells' own indices are 2.471, 2.472, 2.620, 2.485, and those cells' mean density is 3.986 g/cm³."]}, "run_times": ["melt and quench on a learned NEP in LAMMPS, and an anneal on PET-MAD-S 1.6, 6 runs (100 atoms): 669 to 702 s each on 4 vCPUs (Intel Xeon).", "r²SCAN+rVV10 relaxation in VASP, 6 runs (100 atoms): 586 to 2,156 s each on 16 vCPUs (AMD EPYC, Intel Xeon).", "r²SCAN response to a field in VASP, 4 runs (100 atoms): 1,175 to 2,060 s each on 16 vCPUs (AMD EPYC, Intel Xeon).", "r²SCAN+rVV10 force constants in VASP, 4 runs (100 atoms): 588 to 772 s each on 16 vCPUs (AMD EPYC, Intel Xeon).", "r²SCAN+rVV10 elastic constants in VASP, 6 runs (100 atoms): 886 to 1,563 s each on 16 vCPUs (AMD EPYC, Intel Xeon).", "HSE06 levels in VASP, 4 runs (100 atoms): 143 to 234 s each on 16 vCPUs (AMD EPYC, Intel Xeon).", "r²SCAN optical spectrum in VASP, 4 runs (100 atoms): 393 to 608 s each on 16 vCPUs (AMD EPYC, Intel Xeon)."]}